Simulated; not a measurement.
{"formula": "PbAc2S4", "space_group": "I-42d", "property": "effective masses", "method": {"name": "r²SCAN+rVV10 without spin–orbit coupling or phonons, as the bare bands' conductivity masses, averaged over each edge's carriers at 300 K", "program": "The DFT code and BoltzTraP2 26.3.1", "known_error": "Without spin–orbit coupling, masses in compounds of Tl, Pb, Bi, Po or At can be far off, and in our tests on two lead chalcogenides were about four times the measured ones or more."}, "notes": ["A carrier's mass is the harmonic mean over directions.", "The distance to the next band is the least at one k-point, among the states within 0.1 eV of the edge.", "Spin–orbit coupling on its heavy atoms can change the masses markedly.", "Coordinates of k are in the reciprocal axes of the conventional cell.", "The remaining notes are on the crystal's structure and ground state.", "The gap in r²SCAN+rVV10 is typically 20 to 30% too narrow, by our tests.", "With spin–orbit coupling a gap in r²SCAN+rVV10 is usually too narrow, so it needn't be nearer the real one than the gap without."], "structure": {"cell": {"a": 8.988, "c": 8.978}, "sites": [["Pb", "4a", 0, 0, 0], ["Ac", "8d", 0.3642, 0.25, 0.125], ["S", "16e", 0.0745, 0.1754, 0.3037]], "relaxed_in": "r²SCAN+rVV10", "starting_structure": "a calculated one from the Alexandria database"}, "values": {"electron_mass_mₑ": 0.45, "electron_masses_by_direction_mₑ": {"in the ab plane": 0.69, "along c": 0.27}, "electron_density_of_states_mass_mₑ": 0.76, "effective_density_of_conduction_states_at_300_K_per_cm3": 1.7e+19, "conduction_bottom_at": "near k = (0, 0, 0.34)", "distance_to_the_next_conduction_band_eV": 0.7, "hole_mass_mₑ": 1.5, "hole_masses_by_direction_mₑ": {"in the ab plane": 1.1, "along c": 5.1}, "hole_density_of_states_mass_mₑ": 4.8, "effective_density_of_valence_states_at_300_K_per_cm3": 2.6e+20, "valence_top_at": "near k = (0.44, 0.44, 0.06)", "distance_to_the_next_valence_band_eV": 0.0}, "ground_state": {"method": "r²SCAN+rVV10", "program": "dft", "energy_above_hull_meV_per_atom": 0, "magnetic_order": "none"}, "run_times": {"this_property": ["r²SCAN+rVV10 single point with band energies, 6 runs (14 atoms, 3×3×3 k-mesh): from 16 s (bands at 27 k-points) to 2.0 min (bands at 320 k-points) on 16 vCPUs, summing to 5.2 min.", "r²SCAN+rVV10 single point with band energies (14 atoms, 3×3×3 k-mesh, bands at 2 k-points): 28 s on 4 vCPUs (AMD EPYC).", "BoltzTraP2, band interpolation and Boltzmann transport (14 atoms, 6 bands, 610 irreducible k-points): 11 s on 4 vCPUs (AMD EPYC).", "Together these used 86 vCPU-minutes."]}}